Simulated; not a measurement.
{"formula": "Ba2Mn2OSe2F2", "space_group": "I4/mmm", "property": "surface energy and band edges", "of": {"face": "(1 0 1)", "terminations": ["half a plane of Se, with Mn at 0.38 Å beneath it as cut", "half a plane of Se, with F at 0.65 Å beneath it as cut"]}, "method": {"name": "r²SCAN on a slab, with HSE06 for the band edges that are marked so", "program": "dft", "known_error": "Magnets with a gap are untested, and on ten faces of other crystals ionisation energies were on average 0.8 eV too low in r²SCAN and 0.4 eV off in HSE06, and up to 1.7 and 1.1 too low."}, "notes": ["Those differ slightly, which adds to the error of any difference between the runs, and can by itself fail a check.", "The slab was started in the crystal's magnetic order, and no other was tried at the face.", "The band edges are the crystal's own, and leave out the face's states in the gap, which either side may hold.", "The moments are sizes, for each element's outermost atoms, however deep those lie. Each is within a sphere whose radius is about 0.4 of its atom's shortest bond, so a change in that bond at the face changes the value by that alone.", "The cut leaves half of one plane on each side, and a face that ends in a whole plane can have very different values.", "The slab's two sides differ, so its energy and stress are their means, and any pair of numbers is in the order of the terminations.", "The slab's atoms weren't shaken in DFT, so any distortion that orders the orbitals at the face may have been missed. In our tests with a U on six faces whose ions have a choice of orbitals, shaking lowered two surface energies, by 12 and 23%.", "The slab is bare and stoichiometric. A learned potential (PET-OMat) chose its cut and starting positions, from which r²SCAN relaxed it, with its middle held. A reconstruction may have been missed.", "The remaining notes are on the crystal's structure and ground state.", "r²SCAN can choose the wrong magnetic order, or give one to a crystal that really has none."], "caution": "The crystal's structure or ground state is in some doubt; see the notes after the results.", "values": {"mean_surface_energy_J_per_m2": 0.66, "ionisation_energy_eV": [4.72, 3.98], "electron_affinity_eV": [3.26, 2.52], "ionisation_energy_hse06_eV": [5.45, 4.7], "electron_affinity_hse06_eV": [2.82, 2.07], "filled_surface_states_above_valence_top_eV": 0.12, "mean_tensile_surface_stress_averaged_over_directions_N_per_m": 0.1, "outer_atoms_move_out_from_slab_middle_A": [{"Se": -0.02}, {"Se": -0.11}], "moment_within_spheres_of_topmost_atoms_μB": [{"Mn": 3.91}, {"Mn": 3.71}], "their_moment_within_spheres_in_the_crystal_μB": [{"Mn": 4.02}, {"Mn": 4.02}]}, "structure": {"cell": {"a": 4.239, "c": 19.886}, "sites": [["Ba", "4e", 0, 0, 0.1715], ["Mn", "4c", 0, 0.5, 0], ["O", "2a", 0, 0, 0], ["Se", "4e", 0, 0, 0.4073], ["F", "4d", 0, 0.5, 0.25]], "relaxed_in": "r²SCAN", "starting_structure": "a calculated one from the Materials Project", "slab": {"atoms": 90, "thickness_A": 20.7, "surface_cell": {"a": 8.48, "b": 10.38, "gamma": 101.8}}}, "ground_state": {"method": "r²SCAN", "program": "dft", "energy_above_hull_meV_per_atom": 0, "magnetic_order": "antiferromagnetic"}, "notes_on_the_results": {"notes": ["The cut breaks 9.3 Ba–Se (3.38 Å), 7.0 Mn–Se (2.81 Å), 4.6 Ba–F (2.63 Å), 4.6 Mn–Mn (3.00 Å) and 2.3 Mn–O (2.12 Å) bonds per nm², for the two new faces together.", "Another cut of this face gives 0.7 J/m², as the mean of its two sides.", "Another cut of this face gives 0.7 J/m².", "The remaining notes are on the crystal's structure and ground state.", "Without a U, the gap in r²SCAN of a compound with moments on an open d shell can be several times too narrow."]}, "run_times": {"this_property": ["The learned potential PET-OMat, first guess at the structure, which DFT may not use (9 atoms): 13 s on 4 vCPUs (AMD EPYC).", "The learned potential PET-OMat, screening and relaxations of candidate slabs, 4 runs (at most 96 atoms): from 33 s (1 face) to 7.2 min (13 faces) on 16 vCPUs, summing to 10 min.", "r²SCAN single point, 25 runs (spin-polarised): from 9 s (18 atoms, 48 k-points) to 3.0 min (90 atoms, 6 k-points, cell with vacuum) on 16 vCPUs (AMD EPYC), summing to 27 min.", "r²SCAN single point, 5 runs (spin-polarised): from 21 s (9 atoms, 60 k-points) to 35 s (18 atoms, 30 k-points) on 4 vCPUs (AMD EPYC), summing to 2.4 min.", "r²SCAN relaxation in a fixed cell, 12 runs (spin-polarised, cell with vacuum): from 40 s (36 atoms, 9 k-points, 6 steps) to 3.5 min (90 atoms, 4 k-points, 6 steps) on 16 vCPUs (AMD EPYC), summing to 21 min.", "r²SCAN single point with band energies, 6 runs (spin-polarised, cell with vacuum): from 2.5 min (45 atoms, 10 k-points, bands at 24 k-points) to 16 min (90 atoms, 6 k-points, bands at 17 k-points) on 16 vCPUs, summing to 34 min.", "r²SCAN single point with band energies (9 atoms, 75 k-points, bands at 1 k-point, spin-polarised): 17 s on 4 vCPUs (AMD EPYC).", "HSE06 single point with band energies (9 atoms, 75 k-points, bands at 5 k-points, spin-polarised): 42 s on 16 vCPUs (AMD EPYC).", "HSE06 single point, 3 runs (9 k-points, spin-polarised, cell with vacuum): from 40 min (27 atoms) to 57 min (36 atoms) on 16 vCPUs (AMD EPYC), summing to 2.3 h.", "HSE06 single point, 3 runs (54 atoms, spin-polarised, cell with vacuum): from 40 min (3 k-points) to 1.7 h (4 k-points) on 32 vCPUs (AMD EPYC), summing to 3.1 h.", "r²SCAN single point, 2 runs (spin-polarised, cell with vacuum): 8.1 min (54 atoms, 16 k-points) and 10 min (36 atoms, 100 k-points) on 16 vCPUs (AMD EPYC).", "r²SCAN single point, 2 runs (54 atoms, 100 k-points, spin-polarised, cell with vacuum): 30 to 40 min each on 32 vCPUs (AMD EPYC).", "r²SCAN relaxation in a fixed cell, 3 runs (spin-polarised, cell with vacuum): from 7.7 min (36 atoms, 9 k-points, 5 steps) to 2.1 h (54 atoms, 49 k-points, 6 steps) on 16 vCPUs (AMD EPYC), summing to 2.5 h.", "r²SCAN single point with band energies (54 atoms, 100 k-points, bands at 38 k-points, spin-polarised, cell with vacuum): 42 min on 32 vCPUs (AMD EPYC).", "Together these used 266 vCPU-hours.", "These runs were for 7 cuts of its faces together."]}}